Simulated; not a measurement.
{"formula": "Tl2Pb2TeO6", "space_group": "C2/m", "property": "band gap", "method": {"name": "HSE06, without phonons or spin–orbit coupling, but for the values that name the coupling", "program": "dft", "known_error": "In our tests on 56 compounds of Tl, Pb or Bi, HSE06 without spin–orbit coupling missed the measured gap by 0.5 eV on average, and was usually too wide."}, "notes": ["The change that spin–orbit coupling makes to the gap is from HSE06 made self-consistent with it.", "In our tests on 16 gaps under 4 eV, HSE06 with the coupling was 0.2 eV narrower than measured on average, and it can be 1 eV narrower in an ionic crystal."], "values": {"band_gap_eV": 2.6, "gap_type": "direct", "valence_top_at": "Γ", "conduction_bottom_at": "Γ", "least_direct_gap_eV": 2.6, "band_gap_with_spin_orbit_eV": 2.43, "least_direct_gap_with_spin_orbit_eV": 2.43}, "structure": {"cell": {"a": 6.719, "b": 10.095, "c": 6.424, "beta": 103.22}, "sites": [["Tl", "4g", 0, 0.1779, 0], ["Pb", "4h", 0, 0.334, 0.5], ["Te", "2c", 0, 0, 0.5], ["O", "4i", 0.1482, 0, 0.2729], ["O", "8j", 0.1768, 0.1409, 0.6476]], "relaxed_in": "r²SCAN", "starting_structure": "a calculated one from the Alexandria database"}, "ground_state": {"method": "r²SCAN", "program": "dft", "energy_above_hull_meV_per_atom": 76, "band_gap_eV": 2.07, "band_gap_with_spin_orbit_eV": 1.91, "magnetic_order": "none"}, "run_times": {"this_property": ["HSE06 single point with band energies (11 atoms, 45 k-points, bands at 5 k-points): 28 s on 16 vCPUs (Intel Xeon).", "HSE06 single point (11 atoms, 3×3×3 k-mesh): 9 s on 16 vCPUs (Intel Xeon).", "HSE06+SOC single point (11 atoms, 3×3×3 k-mesh): 99 s on 16 vCPUs (Intel Xeon).", "Together these used 36 vCPU-minutes."]}}